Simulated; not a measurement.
{"formula": "RbMnPdCl6", "space_group": "Cm", "property": "magnetic ordering temperature, exchange couplings and magnons", "method": {"name": "r²SCAN+U+rVV10 (U = 1.7 eV on Mn) fit to collinear orders' energies, with a classical Monte Carlo", "program": "The DFT code and UppASD 6.0.2", "known_error": "On oxides and fluorides with a U it was mostly too low, and came within a quarter of the measured ordering temperature for 7 of 9 in our first test but only 1 of 11 in a second, where it gave 0.1 to 2 times the measured one, and it was far too high for a ferromagnetic iodide."}, "notes": ["These values belong to the calculated collinear order, which may well not be the real one, and another order would have others.", "The couplings are from the energies of collinear orders, with the relaxed crystal held. 14 runs were made, in cells of up to 36 atoms. The k-meshes have 24 to 54 points.", "The model leaves out anisotropy, which can hold a collinear order against a small gain.", "The Curie–Weiss temperature is much rougher than an ordering temperature, and can have the wrong sign where couplings compete.", "A coupling's neighbours are the number of such pairs that an atom of its first site has, on average.", "With the same couplings, quantum spins S would have mean-field and Curie–Weiss temperatures (S + 1)/S times as large as these classical ones.", "With a U the couplings and magnons may still be too strong. Classical spins order too low, which can hide that in the temperature.", "The remaining notes are on the crystal's structure and ground state.", "In our tests on five chlorides and bromides, the gap in r²SCAN with a U was up to 1.5 eV too narrow.", "r²SCAN+U+rVV10 can choose the wrong magnetic order, or give one to a crystal that really has none."], "caution": "Some of these results are doubtful; see the notes after them.", "values": {"neel_temperature_K": null, "mean_field_temperature_K": null, "curie_weiss_temperature_K": -62, "model_keeps_the_order": false, "magnon_bandwidth_meV": null, "mean_spins_with_what_they_induce_μB": {"Mn": 5.0}, "chief_couplings": [{"pair": "Mn–Mn", "distance_Å": 5.13, "neighbours": 2, "spins": "opposed", "J_meV": -7.83}, {"pair": "Mn–Mn", "distance_Å": 7.84, "neighbours": 2, "spins": "opposed", "J_meV": 1.48}, {"pair": "Mn–Mn", "distance_Å": 9.37, "neighbours": 4, "spins": "parallel", "J_meV": -0.82}]}, "structure": {"cell": {"a": 11.09, "b": 5.126, "c": 7.84, "beta": 96.37}, "sites": [["Rb", "2a", 0, 0, 0], ["Mn", "2a", 0.3475, 0, 0.5904], ["Pd", "2a", 0.6359, 0, 0.4196], ["Cl", "2a", 0.1389, 0, 0.4213], ["Cl", "2a", 0.3009, 0, 0.8744], ["Cl", "2a", 0.4368, 0, 0.2969], ["Cl", "2a", 0.5689, 0, 0.6935], ["Cl", "2a", 0.6955, 0, 0.1475], ["Cl", "2a", 0.8388, 0, 0.5464]], "relaxed_in": "r²SCAN+U+rVV10 (U = 1.7 eV on Mn)", "starting_structure": "a calculated one from the Alexandria database"}, "ground_state": {"method": "r²SCAN+U+rVV10", "program": "dft", "energy_above_hull_meV_per_atom": 35, "magnetic_order": "antiferromagnetic"}, "notes_on_the_results": {"notes": ["They are fitted to E = −Σ J e·e over pairs of unit vectors, so a positive J favours parallel spins. There are 4 couplings, out to 9.4 Å, which take in those of longer bonds. Of the couplings, 1 is too small to tell from none, and taken as none. The fit misses the energies by 0.93 meV per spin, where those energies span 20 meV per spin. So large a misfit could hide weak couplings that matter, so the results are rough. One of the orders lies 6.2 meV per spin below the calculated order.", "All of one atom's couplings add up to: Mn +9.43 meV. In such a sum each counts as positive where it favours this order. In the model, parallel spins lie 13 meV per spin above this order, with the structure held.", "Cooled in UppASD, the model ends in a spiral or canted state, 6.2 meV per spin below this order. That gain is 56.9% of the cooled state's energy. In that state the Mn–Mn pairs at 7.84 Å that are opposed in this order have a mean cosine of +1.00, and the Mn–Mn pairs at 9.37 Å that are parallel in this order have a mean cosine of −1.00.", "In a classical Monte Carlo (UppASD) the cooled state orders at 35 K, against 85 K in mean field. Since that state isn't the collinear order that was calculated, neither of its temperatures is given as a value. In one direction its order has next to no stiffness, since its layers or chains are hardly coupled or since couplings cancel, and a lone layer or chain of such spins never quite orders. So the Monte Carlo's figure is only an estimate: the temperature at which the order spreads across the finite sample that was simulated, or across one of its layers. Whether and where the real crystal orders would depend on its anisotropy and on quantum fluctuations, which are left out.", "The remaining notes are on the crystal's structure and ground state.", "The crystal's relaxation moved far from the starting structure.", "The crystal's relaxation began in space group P1 with 9 atoms in the primitive cell, and ended within 0.03 Å of the higher symmetry of space group Cm."]}, "run_times": {"this_property": ["r²SCAN+U+rVV10 single point, 14 runs (spin-polarised): from 26 s (18 atoms, 50 k-points) to 1.9 min (36 atoms, 3×3×3 k-mesh) on 16 vCPUs (Intel Xeon), summing to 13 min.", "UppASD, classical Heisenberg Monte Carlo temperature scan with the model's ground state (2 spins and 8 couplings per cell, supercells of some thousands of spins): 70 s on 16 vCPUs (Intel Xeon).", "Together these used 3.7 vCPU-hours."]}}